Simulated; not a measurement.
{"formula": "Na4Y3MoO8", "space_group": "R-3m", "property": "effective masses", "method": {"name": "r²SCAN+U without spin–orbit coupling or phonons, as the bare bands' conductivity masses, averaged over each edge's carriers at 300 K", "program": "The DFT code and BoltzTraP2 26.3.1", "known_error": "We have no test on magnets, whose masses depend strongly on the functional and the U."}, "notes": ["A carrier's mass is the harmonic mean over directions.", "The distance to the next band is the least at one k-point, among the states within 0.1 eV of the edge.", "The masses are averaged over magnetic domains.", "The moments are held in their order, which a real crystal may have lost at 300 K. Another order, even of nearly the same energy, can halve or double a heavy mass.", "The calculated cell is nearly 8 copies of a smaller one. That folds the bands, so the next band can be the same one, brought from another wavevector.", "These masses can depend strongly on the U, and with the same U two codes differed by a quarter in one of our tests. Real carriers in such a crystal may hop as small polarons, which are left out.", "The remaining notes are on the crystal's structure and ground state.", "The gap in r²SCAN+U may be too narrow, but a U on Mo or W can also open a gap in a crystal that is really a metal.", "r²SCAN+U can choose the wrong magnetic order, or give one to a crystal that really has none."], "structure": {"cell": {"a": 6.684, "c": 16.432}, "sites": [["Na", "3a", 0, 0, 0], ["Na", "9e", 0.5, 0, 0], ["Y", "9d", 0.5, 0, 0.5], ["Mo", "3b", 0, 0, 0.5], ["O", "6c", 0, 0, 0.238], ["O", "18h", 0.1622, 0.8378, 0.5711]], "relaxed_in": "r²SCAN+U (U = 2.7 eV on Mo)", "starting_structure": "a calculated one from the Alexandria database"}, "values": {"electron_mass_mₑ": 1.3, "electron_masses_by_direction_mₑ": {"in the ab plane": 1.1, "along c": 2.1}, "electron_density_of_states_mass_mₑ": 1.7, "effective_density_of_conduction_states_at_300_K_per_cm3": 5.6e+19, "distance_to_the_next_conduction_band_of_its_spin_eV": 0.03, "hole_mass_mₑ": 2.7, "hole_masses_by_direction_mₑ": {"in the ab plane": 2.3, "along c": 4.0}, "hole_density_of_states_mass_mₑ": 3.7, "effective_density_of_valence_states_at_300_K_per_cm3": 1.8e+20, "distance_to_the_next_valence_band_of_its_spin_eV": 0.12}, "ground_state": {"method": "r²SCAN+U", "program": "dft", "energy_above_hull_meV_per_atom": 26, "magnetic_order": "antiferromagnetic"}, "run_times": {"this_property": ["r²SCAN+U single point with band energies, 5 runs (32 atoms, 108 k-points, spin-polarised): from 65 s (bands at 40 k-points) to 4.2 min (bands at 320 k-points) on 16 vCPUs (Intel Xeon), summing to 14 min.", "BoltzTraP2, band interpolation and Boltzmann transport (32 atoms, 16 bands, 512 irreducible k-points): 5 s on 4 vCPUs (Intel Xeon).", "Together these used 3.6 vCPU-hours."]}}